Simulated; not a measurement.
{"formula": "Nd2Co3Al9", "space_group": "Cmcm", "property": "Bader charges", "method": {"name": "r²SCAN, with Bader's analysis of the density", "program": "our DFT code", "known_error": "In our tests on ten compounds of lanthanides with 4f in the core, our DFT code's charge on the lanthanide was 0.03 to 0.08 e higher than VASP's, and no other element's differed by more."}, "notes": ["Sites are numbered by element in the order of the structure's list, and are given only where an element's atoms differ by 0.05 e or more.", "A Bader charge is not an oxidation state: in a salt it's usually smaller, and in an alloy it also counts how the atoms share the space.", "Our own script averages the atoms' charges, and gives any maximum of the density on a bond between two like atoms of a non-metal or metalloid to those atoms.", "Electrons between the atoms, as in an electride, count as an atom's unless the density has a maximum there.", "The remaining notes are on the crystal's structure and ground state.", "Nd is calculated as trivalent, with its 4f electrons held in the core, so their moment and levels are left out. Its PAW file is pslibrary's, regenerated with an added f projector that was set by agreement with VASP.", "r²SCAN puts the magnetic metals Cr, Fe and Co too low in energy beside many of their compounds, so one that has been made can seem unstable, most of all where that element is among its competing phases."], "values": {"mean_charges_e": {"Nd": 1.19, "Co": -3.05, "Al": 0.75}, "charges_of_unlike_sites_e": {"Co1": -2.94, "Co2": -3.1, "Al1": 0.33, "Al2": 1.04, "Al3": 0.56, "Al4": 0.81}, "mean_basin_volumes_Å3": {"Nd": 19.3, "Co": 25.5, "Al": 12.3}}, "structure": {"cell": {"a": 12.775, "b": 7.516, "c": 9.397}, "sites": [["Nd", "8g", 0.1601, 0.1681, 0.25], ["Co", "4a", 0, 0, 0], ["Co", "8e", 0.33, 0, 0], ["Al", "4c", 0, 0.871, 0.25], ["Al", "8f", 0, 0.3331, 0.033], ["Al", "8g", 0.1059, 0.556, 0.25], ["Al", "16h", 0.1679, 0.1674, 0.5699]], "relaxed_in": "r²SCAN", "starting_structure": "a calculated one from the Materials Project"}, "ground_state": {"method": "r²SCAN", "program": "our DFT code", "energy_above_hull_meV_per_atom": 24, "magnetic_order_without_4f_moments": "none"}, "run_times": {"this_property": ["Our DFT code, r²SCAN single point with Bader charges (28 atoms, 192 k-points): 51 s on 16 vCPUs (AMD EPYC)."]}}